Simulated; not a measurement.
{"formula": "Nb2SiTe4", "space_group": "P2_1/c", "property": "Bader charges", "method": {"name": "r²SCAN+rVV10, with Bader's analysis of the density", "program": "our DFT code", "known_error": "In our tests on over 100 crystals, our DFT code's and VASP's mean charges of an element differed by 0.01 e in the median, and by about 0.3 e at most, in perchlorates, where our DFT code's match a calculation with all the electrons."}, "notes": ["A Bader charge is not an oxidation state: in a salt it's usually smaller, and in an alloy it also counts how the atoms share the space.", "Our own script averages the atoms' charges, and gives any maximum of the density on a bond between two like atoms of a non-metal or metalloid to those atoms.", "The values leave out spin–orbit coupling."], "caution": "The crystal's structure or ground state is in some doubt; see the notes after the results.", "values": {"mean_charges_e": {"Nb": 1.09, "Si": -0.06, "Te": -0.53}, "mean_basin_volumes_Å3": {"Nb": 14.8, "Si": 16.1, "Te": 33.8}}, "structure": {"cell": {"a": 6.36, "b": 7.924, "c": 15.003, "beta": 106.88}, "sites": [["Nb", "4e", 0.1466, 0.0367, 0.2497], ["Nb", "4e", 0.3536, 0.7124, 0.2501], ["Si", "4e", 0.2499, 0.1255, 0.7503], ["Te", "4e", 0.0631, 0.2347, 0.881], ["Te", "4e", 0.1156, 0.733, 0.8808], ["Te", "4e", 0.3845, 0.5176, 0.6188], ["Te", "4e", 0.4362, 0.017, 0.6193]], "relaxed_in": "r²SCAN+rVV10", "starting_structure": "a calculated one from the Materials Project"}, "ground_state": {"method": "r²SCAN+rVV10", "program": "our DFT code", "energy_above_hull_meV_per_atom": 0, "magnetic_order": "none"}, "notes_on_the_results": {"notes": ["The remaining notes are on the crystal's structure and ground state.", "The ground state's band edges weren't searched for again with spin–orbit coupling, so its gap with that may be too wide.", "In r²SCAN+rVV10, a gap as narrow as this crystal's is often half the real one, or less."]}, "run_times": {"this_property": ["Our DFT code, r²SCAN+rVV10 single point with Bader charges (28 atoms, 60 k-points): 41 s on 16 vCPUs (AMD EPYC)."]}}